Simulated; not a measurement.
{"formula": "ScMg4", "space_group": "I4/mmm", "property": "electric field gradients and quadrupole couplings", "method": {"name": "r²SCAN", "program": "dft", "known_error": "In our tests on 74 crystals, none a known magnet or with a U, 83 quadrupole couplings lay typically 10% from the measured ones, but small ones can be far off, and in four salts with nearly degenerate d orbitals Fe's Mössbauer splittings were mostly 1.6 to 3 times too large."}, "notes": ["The gradients are for atoms at rest. Vzz is the tensor's principal value of largest size. A coupling is the size of eQVzz/h, for the isotope's tabulated quadrupole moment Q (Stone, IAEA, INDC(NDS)-0833, 2021). A site's number counts its element's sites in the structure's order.", "The gradients are those of the magnetic state, whose order, uneven filling of the orbitals or slight distortion can give a site a gradient or an asymmetry that the structure's symmetry forbids. Where it makes a site's atoms differ, the largest is given. An NQR line leaves out the hyperfine field of that order, which would split it."], "caution": "Some of these results are doubtful; see the notes after them.", "structure": {"cell": {"a": 3.336, "c": 20.556}, "sites": [["Sc", "2a", 0, 0, 0], ["Mg", "4e", 0, 0, 0.201], ["Mg", "4e", 0, 0, 0.3964]], "relaxed_in": "r²SCAN", "starting_structure": "a calculated one from the Alexandria database"}, "values": {"sites": {"Sc": {"Vzz_1e21_V_per_m2": 1.72, "asymmetry": 0.0, "Vzz_axis": "along c", "isotope": "45Sc", "quadrupole_coupling_size_MHz": 9.15, "highest_NQR_line_MHz": 1.96}, "Mg1": {"Vzz_1e21_V_per_m2": 0.1, "asymmetry": 0.0, "isotope": "25Mg", "quadrupole_coupling_size_MHz": 0.488, "highest_NQR_line_MHz": 0.146}, "Mg2": {"Vzz_1e21_V_per_m2": -0.06, "asymmetry": 0.0, "isotope": "25Mg", "quadrupole_coupling_size_MHz": 0.302, "highest_NQR_line_MHz": 0.09}}}, "ground_state": {"method": "r²SCAN", "program": "dft", "energy_above_hull_meV_per_atom": 4, "magnetic_order": "antiferromagnetic"}, "notes_on_the_results": {"notes": ["At Mg1 and Mg2, a coarser mesh of k-points may change the gradient by up to a quarter, or by 0.04 × 10²¹ V/m² where it is small.", "The remaining notes are on the crystal's structure and ground state.", "Learned potentials relaxed some other structures of this formula and put them higher, and DFT didn't calculate them, so one may still be lower.", "DFT often gives a metal weak moments that the real one lacks, so this one's may not be real."]}, "run_times": {"this_property": ["r²SCAN single point with electric field gradients, 2 runs (10 atoms, spin-polarised): 36 s (784 k-points) and 41 s (1,734 k-points) on 16 vCPUs (AMD EPYC)."]}}